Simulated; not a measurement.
{"formula": "LiTl3F6", "space_group": "Fm-3m", "property": "lattice thermal conductivity", "of": {"temperature_K": 600}, "method": {"name": "the phonons' Boltzmann equation with three-phonon, four-phonon and isotope scattering, and wave-like tunnelling between branches, on forces from r²SCAN", "program": "The DFT code, phono3py 4.13 and FourPhonon 1.3, with our own scripts for the force constants", "known_error": "In our tests near 300 K, some in PBEsol, crystals that were too anharmonic for this method or had imaginary modes came out at 0.3 to 4 times the measured value."}, "notes": ["The crystal is taken as perfectly ordered, and any mixing of its elements on one kind of site, as in a solid solution, would usually lower the conductivity, and greatly if their masses differ widely.", "An element's sites are numbered in the order in which the structure lists them.", "Wavevectors q are in the reciprocal axes of the conventional cell.", "The vibrations are calculated without spin–orbit coupling, which can shift them with such heavy atoms.", "The remaining notes are on the crystal's structure and ground state.", "The gap of a halide in r²SCAN is typically 25 to 35% too narrow, by our tests."], "caution": "Some of these results are doubtful; see the notes after them.", "values": {"conductivity_W_per_m_K": null}, "structure": {"cell": {"a": 8.49}, "sites": [["Li", "4a", 0, 0, 0], ["Tl", "4b", 0.5, 0.5, 0.5], ["Tl", "8c", 0.25, 0.25, 0.25], ["F", "24e", 0.244, 0, 0]], "relaxed_in": "r²SCAN", "starting_structure": "a calculated one from the Open Quantum Materials Database"}, "ground_state": {"method": "r²SCAN", "program": "dft", "energy_above_hull_meV_per_atom": 10, "magnetic_order": "none"}, "notes_on_the_results": {"notes": ["The conductivity isn't settled, since in displacements as large as thermal motion's at 600 K the cubic forces are 32.9% of the harmonic ones, and we trust force constants of the lattice at rest only up to 30%. The fitted force constants give no imaginary phonon.", "Its phonons' widths are on average 69.5% of their frequencies, counting none as over 100%, where we trust this perturbation theory only up to 8%. Without four-phonon scattering, whose calculated rates are unsure once they are so high, the mean width would be 25.4%. The solution itself came to 0.49 W/(m K), as a mean over directions. That and the figures below may be far off, and count as no values. In our tests, crystals that were too anharmonic mostly came out at 0.4 to 0.9 times their measured conductivities, but CuI at 4 times. The force constants were fitted to the forces in 52 randomly displaced supercells, with Born charges found by perturbation theory with r²SCAN.", "The heat capacity is 2.65 MJ/(m³ K). In displacements as large as classical thermal motion's, the cubic forces are 33% of the harmonic ones. The strongest bonds set that figure, which says little of a loosely held atom. Over all the modes, most of which carry little heat, the phonons' widths are on average 69.5% of their frequencies, and would be 25.4% without four-phonon scattering. Four-phonon collisions make 55% of the scattering of those that carry the heat.", "Half of the heat is carried by phonons below 91 cm⁻¹, and nine tenths below 387, in a spectrum that reaches 465 and whose widest gap runs from 226 to 249. Half is carried by free paths of over 0.12 nm, in modes that hold 9.3% of the heat capacity. Half is carried by phonons that are faster than 1.4 km/s, and half by those that live longer than 0.08 ps. These medians follow whichever modes still carry the heat, so more scattering can raise them.", "By frequency, in steps of 50 cm⁻¹ from zero, the shares of the heat are 36, 17, 9, 4, 3, 2, 15, 9 and 5%, with 1% above 450. By branch, counted from the lowest at each wavevector, the first 6 carry 10, 9, 14, 0, 1 and 3%, and the other 24 together 62%.", "These are the 8 modes with the largest shares of the heat on this mesh of 729 wavevectors, each with its number of equivalent wavevectors, its frequency, speed and lifetime, and their joint share: branch 3 at q = (1/9, 1/9, 1/9), ×8, 22 cm⁻¹, 2.7 km/s, 1.5 ps, 7.1%; branch 3 at q = (2/9, 0, 0), ×6, 25 cm⁻¹, 2.7 km/s, 1.5 ps, 4.9%; branch 2 at q = (1/9, 1/9, 1/9), ×8, 10 cm⁻¹, 1.2 km/s, 3.1 ps, 3.1%; branch 1 at q = (1/9, 1/9, 1/9), ×8, 10 cm⁻¹, 1.2 km/s, 3.1 ps, 3.1%; branch 2 at q = (2/9, 0, 0), ×6, 13 cm⁻¹, 1.3 km/s, 2.2 ps, 1.7%; branch 1 at q = (2/9, 0, 0), ×6, 13 cm⁻¹, 1.3 km/s, 2.2 ps, 1.7%; branch 1 at q = (1/3, 1/9, 1/9), ×24, 19 cm⁻¹, 1.1 km/s, 0.92 ps, 1.5%; branch 1 at q = (2/9, 2/9, 0), ×12, 15 cm⁻¹, 1.1 km/s, 1.3 ps, 1.1%. The modes nearest Γ also stand for the longer waves that the mesh misses, so their shares, and those of the lowest frequencies, depend on the mesh. The four-phonon rates are sampled at random, so the lifetime and share of a mode that is scattered mostly that way can be far off.", "It would be 28% higher without four-phonon scattering, the same with one isotope of each element, and the same by relaxation times, which treat every collision as resisting the flow. Tunnelling between modes gives 83% of it, or 0.41 W/(m K), which is left out of the shares of the heat above. In grains of 100 nm, whose walls scatter every phonon, it is 0.49 W/(m K), or 100% as much. That includes 0.41 W/(m K) of tunnelling, which was calculated again with the walls' scattering added to the modes' widths. Of the heat in those grains, tunnelling aside, half is carried below 92 cm⁻¹ and nine tenths below 387, and the lowest three branches carry 33%. Tunnelling isn't calculated again for the mean values without four-phonon scattering and with one isotope of each element, but is held at 0.41 W/(m K).", "By the fitted force constants, the lowest optical mode at Γ is 45 cm⁻¹, with 98% of its kinetic energy on Tl (98% on Tl2); and the lowest mode of the waves that double the cell, at L, is 28 cm⁻¹, moving the atoms mostly across the wavevector, with 97% of its kinetic energy on Tl (79% on Tl2 and 18% on Tl1). Under 40 cm⁻¹ the fit can be off by tens of cm⁻¹, and can hide a weak instability. A mode can be low because its atoms are heavy, so these shares needn't show which atom is held most loosely.", "At 600 K its phonons are strongly damped. Heat then also shifts their frequencies, which is left out, and can change the value by a third or more.", "A separate calculation of its harmonic spectrum, by frozen waves, found no imaginary mode at its own wavevectors.", "The remaining notes are on the crystal's structure and ground state.", "The crystal's relaxation began in space group I4/m with 10 atoms in the primitive cell, and ended within 0.03 Å of the higher symmetry of space group Fm-3m."]}, "run_times": {"this_property": ["Drawing of randomly displaced supercells: 1 s on 4 vCPUs (AMD EPYC).", "r²SCAN single point, 46 runs: from 11 s (40 atoms, 4 k-points) to 24 s (50 atoms, 4 k-points) on 4 vCPUs (Intel Xeon), summing to 13 min.", "r²SCAN single point, 10 runs (50 atoms): from 7 s to 17 s (both of those: 2×2×2 k-mesh) on 16 vCPUs (Intel Xeon), summing to 1.7 min.", "r²SCAN DFPT permittivity and Born charges with their ground state (10 atoms, 4×4×4 k-mesh, further k-points of its own for the field's response): 10 s on 16 vCPUs (Intel Xeon).", "phono3py and FourPhonon, phonon Boltzmann transport with three-phonon scattering and randomly sampled four-phonon processes, after a fit of force constants to given forces (10 atoms, 729 three-phonon q-points): 51 s on 16 vCPUs (Intel Xeon).", "Together these used 94 vCPU-minutes."]}}